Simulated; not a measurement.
{"formula": "AgMg2AlTe4", "space_group": "I-42m", "property": "point defect", "of": {"defect": "Ag vacancy"}, "method": {"name": "DD-RSH-CAM supercell at one k-point, with the atoms held where r²SCAN+rVV10 left them after a search in PBEsol, and corrected for its size", "program": "VASP 6.6.1, with our DFT code for the band gap and the permittivities, and pydefect 0.10.1 for the correction", "known_error": "This sort of defect wasn't checked systematically, but donors' levels deeper than 0.1 eV were 0.4 eV from measured ones on average, and anion vacancies' 0.2 eV."}, "notes": ["Charges from +1 to −1 were calculated, in a supercell of 48 atoms whose images lie 11.9 Å apart. There, at one mean-value k-point, away from Γ, VASP relaxed eight defect structures with PBEsol, and then, with r²SCAN+rVV10, the best at each charge that the defect held. A relaxation stops, often at its first step in the second functional, once it is predicted to gain under 4 meV more in the first or 8 meV in the second, and that gain is counted. One that runs out of steps may have up to 50 meV left. The size correction (after Kumagai and Oba) uses a static permittivity of 8.0 to 8.1 by axis.", "The remaining notes are on the crystal's structure and ground state.", "r²SCAN+rVV10 puts Cu's and Ag's filled d levels too high, so such a compound's gap is typically 0.6 to 1.1 eV too narrow, and can close.", "With spin–orbit coupling a gap in r²SCAN+rVV10 is usually too narrow, so it needn't be nearer the real one than the gap without."], "caution": "Some of these results are doubtful; see the notes after them.", "values": {"stable_charges": null, "transition_levels": null}, "structure": {"cell": {"a": 6.402, "c": 12.414}, "sites": [["Ag", "2a", 0, 0, 0], ["Mg", "4d", 0, 0.5, 0.25], ["Al", "2b", 0, 0, 0.5], ["Te", "8i", 0.2378, 0.2378, 0.3794]], "relaxed_in": "r²SCAN+rVV10", "starting_structure": "a calculated one from the Alexandria database"}, "ground_state": {"method": "r²SCAN+rVV10", "program": "our DFT code", "energy_above_hull_meV_per_atom": 6, "magnetic_order": "none"}, "notes_on_the_results": {"notes": ["VASP then ran DD-RSH-CAM on two of the defect's structures and on the perfect cell, with the atoms held. Those are the states that were stable in r²SCAN or might become so, and the hybrid hasn't tested any other charge. The valence-band top is the perfect cell's highest level, moved by r²SCAN's step from its k-point to the true top, and the gap of 3.2 eV is DD-RSH-CAM's by our DFT code. These values leave out spin–orbit coupling, which narrows the ground state's gap by 0.19 eV. DD-RSH-CAM's share of exact exchange falls from 100% at short range to 16% at long range, which is the inverse of the crystal's electronic permittivity, and is half way between at 0.4 Å.", "Its levels in DD-RSH-CAM aren't settled, since at a charge of 0 a carrier has a wide orbital, which in so small a cell gains up to 0.3 eV too much by exchange with itself.", "Counting from the valence-band top, the study from r²SCAN+rVV10's energies, in HSE06's gap of 2.7 eV, has (0/−1) at 0.40 eV. That puts (0/−1) 2.28 eV below HSE06's conduction-band bottom. That study's energy at a charge of 0 isn't plain r²SCAN's, whose self-interaction tends to spread a carrier. The trapped hole's energy is taken from its orbital, as calculated in the same structure without that carrier.", "These further numbers aren't settled. By DD-RSH-CAM's own states, at 0 and −1, (0/−1) lies 0.42 eV above the valence-band top. The energy of so spread a hole depends on the cell. At its one k-point, the perfect crystal's highest filled level lies 0.17 eV below the valence-band top, and the hole gains up to 0.26 eV by exchange with itself."]}, "run_times": {"this_property": ["Our DFT code, r²SCAN DFPT permittivity and Born charges with their ground state (8 atoms, 75 k-points, 7×7×7 k-mesh for the density and further k-points of its own for the field's response): 48 s on 16 vCPUs (AMD EPYC).", "Our DFT code, RPA@r²SCAN dielectric matrix at one q-point with its ground state (8 atoms, 4 k-points, 1,061 empty bands, 150 eV screening cutoff): 29 s on 16 vCPUs (Intel Xeon).", "Our DFT code, DD-RSH-CAM single point (8 atoms, 75 k-points): 40 s on 16 vCPUs (AMD EPYC).", "Our DFT code, DD-RSH-CAM's screened stand-in single point with band energies (8 atoms, 75 k-points, bands at 3 k-points): 88 s on 16 vCPUs (AMD EPYC).", "Our DFT code, r²SCAN single point, 2 runs (8 atoms): 10 s (36 k-points) and 26 s (147 k-points) on 4 vCPUs.", "Our DFT code, r²SCAN single point with band energies, 3 runs (8 atoms): from 5 s (75 k-points, bands at 4 k-points) to 17 s (36 k-points, bands at 39 k-points) on 4 vCPUs (Intel Xeon 6975P-C), summing to 30 s.", "Our DFT code, HSE06 single point with band energies (8 atoms, 75 k-points, bands at 3 k-points): 78 s on 16 vCPUs (AMD EPYC).", "Our DFT code, r²SCAN DFPT Γ-point phonons, permittivity and Born charges with their ground state (8 atoms, 75 k-points, 7×7×7 k-mesh for the density and further k-points of its own for the field's response): 43 s on 16 vCPUs (AMD EPYC).", "pydefect, finite-size charge corrections, 14 runs: 2 to 3 s each on 4 vCPUs, summing to 33 s.", "Its runs, timed or not, include those on the perfect crystal, and the semilocal search for the defect's structures."]}}